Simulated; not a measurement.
{"material": "amorphous Si₃N₄", "defect": "Ge in place of Si", "method": "These results are calculated by density functional theory, in the hybrid HSE06 unless a key names another functional. The film is modelled by 6 periodic cells, with no surface, which were chosen from 32 for a low energy, a wide gap and few dangling bonds. First learned NEP potentials quenched them from the melt at about 20 K/ps and a chosen density, with springs against gas molecules, and the learned PET-MAD-S 1.6 annealed those. r²SCAN then aged each by keeping whichever of over 100 local disturbances lowered it, and r²SCAN+rVV10 relaxed it to zero stress. Plain r²SCAN then relaxed its atoms once more. Each site is a random Si atom of a cell. The film only relaxes about the defect, and isn't melted or annealed with it, so an impurity that was there during growth may be bonded otherwise. Our plane-wave PAW DFT code relaxed each charge at fixed volume and spin, first in r²SCAN (500 eV) from distorted starts and from the neighbouring charges' structures, and then in HSE06 (450 eV) from the best of those, at Γ. Spin–orbit coupling and zero-point motion are left out. Charged cells have Kumagai and Oba's correction, and vertical levels that of Gake et al., both in our own code, with the film's dielectric constants from perturbation theory in r²SCAN, at Γ in one to three of its cells.", "known_error": "In our tests, mostly on vacancies, H and main-group guests in oxides and nitrides, a site's thermodynamic level in HSE06 moved by 0.05 eV in VASP at the same structures (root mean square), by 0.2 in a cell four times as large, and by 0.2 with 60% more starts, which moved a mean of six sites by 0.1. Most hardly moved, and a few by 1 eV or more. Those starts moved HSE06's vertical levels by 0.4 eV, and formation energies in both HSE06 and r²SCAN by 0.2, apart from two sites in Si₃N₄. Where we compared them, HSE06's gaps of such cells lay from about 1.5 eV under measured ones (SiO₂ and AlN) to about 1 over (Nb₂O₅), so whether a level near an edge is in a real film's gap isn't settled.", "check_against_measurements": "We found no measured level of an identified defect in an amorphous nitride. In HSE06, eleven vertical levels in amorphous oxides were 0.9 eV from measured absorption, photoemission and detrapping energies (root mean square), which misses our bar of 0.6, though an absorption also has the attraction that these leave out. The error in a change was 1.2 eV, against 2.1 for predicting none. HSE06's thermodynamic levels in two silicate glasses failed against redox potentials in melts: under 80% of pairs were in order, and changes were worse than predicting none. A melt compensates each charge and these cells don't, and the errors follow the defect's charge, by about 1 eV for each unit.", "definitions": "A level is the Fermi level at which two relaxed charges are equal in energy, whatever barrier lies between them. A vertical level keeps the atoms of its first charge, and has no attraction between electron and hole. Each method's edges are its own highest filled and lowest empty levels of the same cell with nothing added. They can be tail states, and they and the film's own traps can lie on the miscoordinated atoms that a fast quench leaves. U is the level at which a charge gains an electron less that at which it loses one. It is given only at sites where every carrier is on or beside the defect, and the spin on the Ge changes in both steps with no bond between anions made or broken, so its mean needn't be the difference of the mean levels. A carrier counts as spread if under about half of it lies in a sphere of 15 atoms' volume. So small a cell can't hold a shallow, hydrogen-like state. A state with no unpaired electron is spin-restricted. Each method has its own state of each charge, which is the lowest that it found, except that one with a spread carrier has to be 0.7 eV lower to count, and one with a carrier trapped elsewhere 0.5 eV. Charges that weren't tried can be lower, as the film itself can trap further carriers. A bond is any contact within 0.45 Å of the covalent radii's sum that no third atom bridges at over 80°. Formation energies have the Fermi level at the method's own valence edge, and exchange atoms with Ge and Si. They leave out what the glass itself gained, where undoing the defect shows a gain. If the Ge held all the change, its formal valence would be the charge plus 4. An atom's spin or share is that in its Voronoi cell.", "charges_tried": ["+1", "0", "−1", "−2"], "site": "2 of 6", "place_angstrom": [9.78, 5.19, 8.0], "bonds_of_the_Si_that_was_there_in_r2scan": "N at 1.67, N at 1.72, N at 1.72, N at 1.76 Å", "the_host_cells_atoms_by_number_of_bonds_in_r2scan": {"N": {"2": 1, "3": 60, "4": 3}, "Si": {"4": 46, "5": 2}}, "structure_before_relaxing_made_from_the_r2scan_host": {"lattice_angstrom": [[10.619, -0.158, -0.106], [-0.158, 10.69, -0.141], [-0.106, -0.141, 10.479]], "positions_angstrom": {"N1": [0.55, 4.46, 7.62], "N2": [4.6, 6.64, 1.6], "N3": [0.06, 0.04, 9.48], "N4": [8.17, 7.61, 5.54], "N5": [5.01, 1.41, 7.91], "N6": [9.99, 6.92, 7.73], "N7": [3.79, 0.19, 2.84], "N8": [1.54, 6.43, 2.78], "N9": [5.34, 2.45, 2.53], "N10": [9.63, 4.79, 9.61], "N11": [8.57, 9.39, 0.23], "N12": [2.85, 2.61, 3.83], "N13": [8.96, 4.4, 1.33], "N14": [6.06, 8.9, 1.23], "N15": [9.39, 5.34, 3.94], "N16": [0.97, 1.73, 7.36], "N17": [8.9, 1.53, 7.37], "N18": [7.3, 2.91, 9.3], "N19": [1.65, 4.62, 5.12], "N20": [2.07, 8.1, 8.61], "N21": [0.48, 9.07, 1.73], "N22": [0.34, 3.34, 2.8], "N23": [2.88, 5.61, 7.9], "N24": [4.03, 3.67, 6.18], "N25": [1.42, 6.94, 6.08], "N26": [4.28, 9.87, 5.14], "N27": [3.47, 9.45, 0.34], "N28": [5.15, 1.53, 4.97], "N29": [1.36, 10.52, 4.1], "N30": [-0.05, 8.21, 4.43], "N31": [8.09, 2.64, 3.16], "N32": [10.11, 2.69, 4.92], "N33": [9.4, 1.93, 0.3], "N34": [3.03, 3.09, 8.62], "N35": [6.72, 2.96, 6.47], "N36": [8.3, 8.12, 2.8], "N37": [1.63, 1.11, 1.49], "N38": [6.93, 7.29, 7.66], "N39": [3.98, 5.3, 3.74], "N40": [2.85, 8.22, 4.15], "N41": [4.43, 7.19, 9.51], "N42": [4.89, 9.41, 8.45], "N43": [5.58, 4.73, 8.1], "N44": [5.77, 7.71, 4.06], "N45": [2.2, 6.57, 0.4], "N46": [4.1, 1.62, 0.25], "N47": [9.72, 0.06, 5.54], "N48": [6.36, 5.55, 5.37], "N49": [7.35, 0.08, 9.34], "N50": [6.81, -0.2, 6.52], "N51": [6.74, 5.3, 2.7], "N52": [0.83, 9.57, 6.78], "N53": [9.88, 0.44, 2.74], "N54": [7.0, 0.95, 1.13], "N55": [2.98, 3.95, 1.55], "N56": [4.83, 7.48, 6.45], "N57": [7.17, 5.92, -0.07], "N58": [9.87, 6.99, 0.83], "N59": [8.34, 4.55, 7.32], "N60": [5.41, 4.22, 0.36], "N61": [8.78, 9.35, 7.65], "N62": [2.68, 0.18, 8.81], "N63": [6.59, 10.54, 3.47], "N64": [0.72, 2.88, 10.04], "Si65": [0.19, 9.79, 5.16], "Si66": [4.62, 8.1, 0.63], "Si67": [0.58, 10.62, 2.52], "Si68": [3.36, 0.32, 1.18], "Si69": [1.91, 2.86, 2.38], "Si70": [5.16, 2.37, 6.41], "Si71": [6.01, 0.01, 8.06], "Si72": [3.22, 4.07, 4.69], "Si73": [8.54, 7.73, 7.23], "Si74": [5.89, 0.03, 5.09], "Si75": [6.84, 1.52, 2.72], "Si76": [4.31, 8.19, 5.04], "Si77": [7.69, 1.59, 10.31], "Si78": [8.51, -0.06, 6.72], "Si79": [5.98, 5.63, 1.19], "Si80": [5.6, 5.83, 3.87], "Si81": [3.21, 9.35, 9.07], "Si82": [0.13, 4.29, 4.31], "Si83": [1.45, 7.29, 4.33], "Si84": [6.7, 8.83, 2.92], "Si85": [3.69, 1.57, 9.02], "Si86": [9.71, 1.98, 3.33], "Si87": [8.93, 9.93, 9.21], "Si88": [9.95, 3.58, 0.15], "Si89": [8.23, 4.39, 2.87], "Si90": [1.65, 5.39, 6.66], "Si91": [4.47, 3.08, 1.15], "Si92": [3.94, 4.32, 7.79], "Si93": [1.3, 3.11, 8.44], "Si94": [10.22, 1.64, 6.21], "Si95": [6.99, 10.07, 0.37], "Si96": [4.25, 1.71, 3.57], "Si97": [9.39, 8.5, 1.46], "Si98": [3.05, 5.73, 2.02], "Si99": [9.09, 7.19, 4.14], "Si100": [6.51, 7.19, 5.89], "Si101": [0.37, 1.46, 0.15], "Si102": [1.14, 0.17, 8.07], "Si103": [8.85, 5.76, 0.32], "Si104": [7.93, 2.86, 7.65], "Si105": [2.77, 6.66, 9.3], "Si106": [0.94, 7.31, 1.36], "Si107": [5.31, 7.75, 8.09], "Si108": [6.71, 4.64, 6.7], "Si109": [2.96, 9.94, 4.0], "Si110": [6.38, 4.36, 9.57], "Si111": [0.9, 7.96, 7.35], "Ge112": [9.78, 5.19, 8.0]}}, "gap_in_hse06_ev": 4.48, "gap_in_r2scan_ev": 3.59, "levels": [{"charges": "+1/0", "above_valence_edge_in_hse06_ev": 0.41, "below_conduction_edge_in_hse06_ev": 4.07, "above_valence_edge_in_r2scan_ev": -0.08, "notes_on_hse06": ["Here a carrier lies mainly on the film's atoms beyond the defect's first neighbours at charge +1, in a trap that the film has anyway or that the defect made."]}, {"charges": "0/−1", "above_valence_edge_in_hse06_ev": 3.44, "below_conduction_edge_in_hse06_ev": 1.04, "above_valence_edge_in_r2scan_ev": 3.13, "notes_on_hse06": ["Here a carrier lies mainly on the film's atoms beyond the defect's first neighbours at charge −1, in a trap that the film has anyway or that the defect made."]}, {"charges": "−1/−2", "above_valence_edge_in_hse06_ev": 2.84, "below_conduction_edge_in_hse06_ev": 1.64, "above_valence_edge_in_r2scan_ev": 1.79, "notes_on_hse06": ["Here a carrier lies mainly on the film's atoms beyond the defect's first neighbours at charge −1, in a trap that the film has anyway or that the defect made."]}, {"charges": "0/−2", "above_valence_edge_in_hse06_ev": 3.14, "below_conduction_edge_in_hse06_ev": 1.34, "above_valence_edge_in_r2scan_ev": 2.46}], "vertical_levels": [{"from_charge": "−2", "to_charge": "−1", "above_valence_edge_in_hse06_ev": 1.01, "below_conduction_edge_in_hse06_ev": 3.46}], "states_in_hse06": [{"charge": "+1", "unpaired_electrons": 1, "carriers": "some trapped elsewhere in the film", "lowest_of_the_charges_tried_at_fermi_levels": "below 0.41 eV", "formation_energy_in_r2scan_ev": 3.01, "correction_included_in_hse06_ev": 0.29, "bonds_of_the_added_Ge": "N at 1.76, N at 1.80, N at 1.82, N at 1.84 Å", "atoms_with_most_spin": [{"atom": "N53", "spin": 0.73, "from_the_added_atom_angstrom": 7.0, "bonds": "Si at 1.71, Si at 1.73 Å"}], "other_minima": [{"uncorrected_energy_over_this_in_hse06_ev": 0.41, "unpaired_electrons": 1}], "unpaired_electrons_tried_in_either_method": [1], "starts": {"HSE06": 3, "r²SCAN": 9}, "largest_force_ev_per_angstrom": 0.033, "relaxed_positions_of_atoms_that_moved_over_0.15_angstrom": {"N33": [9.44, 1.86, 0.44]}}, {"charge": "0", "unpaired_electrons": 0, "lowest_of_the_charges_tried_at_fermi_levels": "above 0.41 eV and below 3.14 eV", "formation_energy_in_r2scan_ev": 2.93, "bonds_of_the_added_Ge": "N at 1.76, N at 1.80, N at 1.81, N at 1.84 Å", "other_minima": [{"uncorrected_energy_over_this_in_hse06_ev": 0.16, "unpaired_electrons": 0}], "unpaired_electrons_tried_in_either_method": [0], "starts": {"HSE06": 2, "r²SCAN": 8}, "largest_force_ev_per_angstrom": 0.027}, {"charge": "−1", "unpaired_electrons": 1, "carriers": "some trapped elsewhere in the film", "formation_energy_in_r2scan_ev": 6.06, "correction_included_in_hse06_ev": 0.18, "bonds_of_the_added_Ge": "N at 1.73, N at 1.80, N at 1.81, N at 1.83 Å", "atoms_with_most_spin": [{"atom": "Si95", "spin": 0.54, "from_the_added_atom_angstrom": 6.0, "bonds": "N at 1.75, N at 1.76, N at 1.77, N at 2.19 Å"}], "other_minima": [{"uncorrected_energy_over_this_in_hse06_ev": 0.57, "unpaired_electrons": 1, "carriers": "on or beside the defect"}], "unpaired_electrons_tried_in_either_method": [1], "starts": {"HSE06": 2, "r²SCAN": 14}, "largest_force_ev_per_angstrom": 0.039, "relaxed_positions_of_atoms_that_moved_over_0.15_angstrom": {"N6": [10.03, 7.11, 7.7], "N10": [9.57, 4.96, 9.66], "N14": [6.03, 8.77, 1.42], "N17": [8.9, 1.59, 7.2], "N18": [7.68, 3.05, 9.77], "N22": [0.26, 3.13, 3.0], "N31": [8.05, 2.56, 3.03], "N32": [9.81, 3.0, 5.38], "N33": [9.43, 1.85, 0.67], "N35": [6.77, 3.04, 6.21], "N43": [5.64, 4.55, 8.21], "N49": [7.48, 0.26, 9.21], "N53": [9.84, 0.21, 2.65], "N54": [6.94, 0.79, 1.12], "N59": [8.36, 4.62, 7.13], "N64": [0.38, 2.87, 9.86], "Si82": [0.0, 4.22, 4.4], "Si86": [9.54, 1.84, 2.49], "Si88": [9.5, 3.56, -0.09], "Si95": [6.83, 9.86, 0.3], "Si104": [8.43, 3.04, 6.46], "Si110": [6.5, 4.3, 9.7]}}, {"charge": "−2", "unpaired_electrons": 0, "carriers": "on or beside the defect", "lowest_of_the_charges_tried_at_fermi_levels": "above 3.14 eV", "formation_energy_in_r2scan_ev": 7.84, "correction_included_in_hse06_ev": 0.52, "bonds_of_the_added_Ge": "N at 1.78, N at 1.83, N at 1.94, Si at 2.52 Å", "other_minima": [{"uncorrected_energy_over_this_in_hse06_ev": 0.67, "unpaired_electrons": 0, "carriers": "some trapped elsewhere in the film"}], "unpaired_electrons_tried_in_either_method": [0, 2], "starts": {"HSE06": 2, "r²SCAN": 30}, "largest_force_ev_per_angstrom": 0.028, "relaxed_positions_of_atoms_that_moved_over_0.15_angstrom": {"N3": [0.21, 0.0, 9.47], "N6": [10.17, 7.8, 8.46], "N11": [8.67, 9.31, 0.13], "N19": [1.64, 4.9, 5.06], "N20": [2.24, 8.17, 8.62], "N25": [1.13, 6.99, 6.29], "N28": [4.96, 1.46, 5.0], "N33": [9.36, 1.88, 0.15], "N35": [6.57, 2.82, 6.41], "N40": [2.82, 8.14, 4.33], "N49": [7.0, 0.1, 9.38], "N52": [0.95, 9.67, 6.76], "N54": [7.14, 0.88, 1.18], "N59": [8.17, 4.32, 7.24], "N61": [8.57, 9.38, 7.72], "Si70": [4.99, 2.31, 6.41], "Si73": [8.66, 7.64, 7.38], "Si83": [1.41, 7.18, 4.45], "Si87": [9.51, 9.28, 9.13], "Si88": [9.86, 3.54, 0.03], "Si100": [6.61, 7.1, 5.98], "Si104": [7.78, 2.73, 7.62], "Si108": [6.6, 4.5, 6.64], "Si111": [0.93, 8.15, 7.55], "Ge112": [9.54, 5.32, 7.79]}}]}